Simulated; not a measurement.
{"formula": "HoN", "space_group": "Fm-3m", "property": "an insulator's quasiparticle gap, as photoemission measures it", "method": {"name": "G₀W₀, starting from the crystal as relaxed in r²SCAN", "program": "dft", "settings": {"start": "r²SCAN"}, "as_run": ["G₀W₀ from r²SCAN, by the DFT code, on the structure that r²SCAN relaxed in the DFT code, with the screening's full dependence on frequency and without spin–orbit coupling or phonons."], "by_quantity": ["band gap, least direct gap: G₀W₀ from r²SCAN"], "in_general": "One step of many-body perturbation theory corrects a starting functional's band edges for screened exchange and correlation. Excitons, phonons and spin–orbit coupling, which usually lower absorption edges, are left out. Started from r²SCAN it averaged 0.1 eV above 24 simple solids' measured gaps, and started from HSE06 0.3, scattering by 0.2. From r²SCAN, shallow filled d levels left gaps too narrow, by 1.4 eV in CuCl and 0.5 in ZnO, probably partly because our basis is incomplete. The DFT code calculates the quasiparticle levels. Our own scripts extrapolate them in plane waves and k-points, interpolate the corrections onto the crystal's denser bands, and for heavy atoms may estimate spin–orbit coupling from its effect in r²SCAN.", "caveats": ["Our PAW files hold the 4f electrons of Ho in the core, as those of a trivalent ion, so its 4f moments and levels are left out unless a method treats that shell by name."]}, "notes": ["G₀W₀ from r²SCAN, by the DFT code, on the structure that r²SCAN relaxed in the DFT code, with the screening's full dependence on frequency and without spin–orbit coupling or phonons.", "The 4f electrons of Ho are held in the core, so this is the gap between the other bands, and any 4f level inside it is missed. There is no harder PAW file with that core, so every run has the usual one for Ho."], "values": {"band_gap_by_G₀W₀_from_r²SCAN_in_eV": 0.92, "least_direct_gap_by_G₀W₀_from_r²SCAN_in_eV": 1.35, "excess_of_the_least_direct_gap_over_the_band_gap_by_G₀W₀_from_r²SCAN_in_eV": 0.44}, "structure": {"cell": {"a": 4.85}, "sites": [["Ho", "4a", 0, 0, 0], ["N", "4b", 0.5, 0.5, 0.5]], "relaxed_in": "r²SCAN", "starting_structure": "a measured one from the Crystallography Open Database"}, "notes_on_the_results": {"notes": ["Band gap by G₀W₀: 0.92 eV, indirect, from Γ to X. The least direct gap is 1.35 eV, at X.", "In r²SCAN, G₀W₀'s two edge states lie 0.41 eV apart. With bare exact exchange in place of r²SCAN's exchange and correlation they would lie 6.8 eV apart, so screening takes back 5.9 eV. The quasiparticles' weights Z are 0.74 at the top and 0.80 at the bottom.", "Convergence: 1000 k-points, with the screening and the empty bands cut off at 100 eV, give an unconverged 0.47 eV. Extrapolating the mesh, from 512 and 1000 points, changes that by +0.03 eV. Extrapolating the basis, by runs with harder PAW files and cutoffs of up to 600 eV on a coarser mesh, changes it by +0.42 eV. The numerical error is about ±0.06 eV, mostly from the basis."], "on_the_method": {"caveats": ["The numerical error is about ±0.06 eV, mostly from the basis."], "uncertainty_of_the_calculation": {"band gap": "0.06 eV"}}}, "run_times": {"this_calculation": ["G₀W₀@r²SCAN quasiparticle energies with their ground state, 7 runs (2 atoms): from 1 s (16 k-points, 73 bands, 100 eV screening cutoff) to 1.9 min (10×10×10 k-mesh, 73 bands, 100 eV screening cutoff) on 4 vCPUs (AMD EPYC), summing to 3.1 min.", "r²SCAN single point with band energies (2 atoms, 9×9×9 k-mesh, bands at 44 k-points): 1 s on 4 vCPUs (AMD EPYC).", "Together these used 12 vCPU-minutes."]}}